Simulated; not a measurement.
{"material": "amorphous SiO₂/largely crystalline HfO₂ with an oxide layer of 50% B and 50% Bi", "family": "dipole layers between amorphous silica and largely crystalline hafnia", "design": {"dopant": "Bi", "codopant": "B", "share": 50}, "added_cations_1e14_per_cm2": {"B": 3.63, "Bi": 3.63}, "method": "Learned potentials made this structure. NEP89 quenched the two films, and PET-MAD relaxed them, and then, with every mass set to 25 u, melted the middle of the stack at 5000 K, held it at 3200 K for 4.5 ps, cooled it to 1400 K in 9 ps and then to 100 K, and relaxed it. r²SCAN at 500 eV (PAW, Γ point, dipole correction) then relaxed it for up to 12 steps, towards 0.12 eV/Å. Atoms tagged 0 stayed where the potentials put them, and those tagged 2 moved as one body. The undoped stacks' and crystalline oxides' values were calculated beforehand in the DFT code, with the same PAW files. A threshold shift is the vacuum step of a blank, which is the same stack with a layer of HfO₂, less this stack's.", "check_against_measurements": "This method missed its check: for six elements, differences between mean shifts were 0.32 V off, where 0.25 was allowed and predicting no change gives 0.44. That supports a large change's direction, and not its size. The other quantities are unchecked. No measured shift was compared for B. No measured shift was compared for Bi.", "limits": "There is no silicon channel, gate metal or fixed charge, and the layer was put at the interface by hand. The potentials have no explicit long-range electrostatics. PET-MAD's energies favour large dipoles more than r²SCAN's do, so it probably exaggerates differences between layers. The slab's free faces can set its gap. The melt's height is fixed by an assumed volume for each oxide, which the added thickness mostly repeats.", "note": "This is one small glass. Its step scatters from glass to glass by 0.6 to 1.2 V, depending on the layer, so only the mean of many is a prediction. A state's shares are as the DFT code divides it among the atoms, and another division would give other shares.", "zero_of_the_shifts": "The blank only adds HfO₂ to HfO₂, which should shift nothing, yet its vacuum step lies 0.26 ± 0.05 V from that of the stack with no layer, for an unknown cause. So the zero of these shifts is unsure by about that much, and those from the blank were mostly more negative than the measured ones.", "threshold_shift_of_all_cells_V": {"mean": -0.601, "standard_error": 0.066, "cells": 128, "mean_from_the_stack_with_no_layer": -0.336}, "r2SCAN": {"vacuum_step_hafnia_less_silica_eV": -1.206, "slab_gap_eV": 3.519, "highest_filled_state_shares": {"O": 0.96, "Si": 0.0, "Hf": 0.04, "Bi": 0.0, "B": 0.0}, "lowest_empty_state_shares": {"O": 0.4, "Si": 0.03, "Hf": 0.01, "Bi": 0.56, "B": 0.0}, "threshold_shift_V": -0.571, "largest_force_left_eV_per_angstrom": 0.108, "dopants": {"B": {"effective_coordination_number": 2.74, "oxygen_bond_angstrom": 1.341, "share_of_its_oxygens_on_Si": 0.09, "share_of_its_oxygens_on_Hf": 0.64}, "Bi": {"effective_coordination_number": 4.1, "oxygen_bond_angstrom": 2.238, "share_of_its_oxygens_on_Si": 0.44, "share_of_its_oxygens_on_Hf": 0.5}}, "Si_O_Si_bridges": 39, "oxygens_on_one_Si": 18, "O_O_bonds": 0}, "structure_from_the_learned_potentials": {"cell_angstrom": [10.5, 10.5, 30.0], "elements": "O O Si O Si Si Si O O O O Si O O O O O O O Si O Si O Si O Si Si O O Si O Si O O O O O Si O O Si O Si Si O O Si O O O O Si Si O O O Si O Si O O O O O O O O Si O Si Si O O O O O Hf O O Hf Hf Hf O O Hf O O O O O Hf O O Hf Hf Hf Hf O O O O O Hf O Hf O O O Hf O O O O O O O Hf Hf Hf Hf Hf O Hf Hf O O O O O O Hf O O Hf O O O Hf O O Hf O O O O O O O O Bi O Bi O B B O B Bi O O Bi B O O", "tags": "10101110010010010110101010010010010000111011101000000100111001110110001011212111111121122221121212111121122121122222111111212111111121111221111111111111111111111111", "positions_angstrom": [[10.217, 3.854, 13.385], [4.858, 1.587, 7.886], [5.174, 7.098, 9.728], [4.294, 5.002, 6.964], [9.869, 9.544, 16.564], [3.375, 1.818, 11.573], [9.237, 3.119, 17.354], [9.667, 4.363, 6.368], [8.791, 8.791, 8.512], [3.455, 1.087, 10.137], [9.619, 6.216, 8.032], [8.195, 3.984, 6.989], [8.771, 5.563, 14.648], [8.882, 0.385, 5.417], [7.023, 5.058, 6.633], [9.769, 3.339, 10.8], [2.601, 3.229, 6.153], [2.015, 2.67, 11.629], [7.253, 2.607, 10.792], [2.325, 1.642, 6.253], [1.617, 7.763, 14.488], [7.65, 1.052, 6.263], [2.521, 8.132, 12.124], [9.894, 7.629, 8.768], [4.452, 6.588, 11.082], [5.708, 5.776, 7.221], [1.197, 8.036, 6.492], [10.36, 8.72, 12.836], [0.794, 8.129, 8.09], [0.125, 5.529, 6.938], [3.342, 0.72, 12.782], [8.999, 10.402, 8.518], [2.305, 1.253, 7.856], [0.839, 5.277, 15.386], [0.942, 1.291, 5.511], [7.701, 0.554, 7.815], [5.988, 5.991, 8.809], [3.509, 1.893, 8.763], [6.186, 0.229, 11.159], [6.268, 8.228, 10.296], [10.017, 4.554, 14.837], [0.524, 9.231, 5.64], [6.394, 9.199, 11.65], [4.012, 7.503, 12.375], [6.622, 1.622, 13.335], [8.339, 3.732, 8.586], [1.162, 7.751, 12.968], [3.242, 3.494, 8.773], [4.696, 9.592, 7.329], [5.389, 7.23, 6.559], [7.774, 2.646, 6.21], [4.857, 0.524, 6.628], [4.173, 8.086, 7.237], [7.767, 9.124, 12.586], [3.883, 7.493, 8.731], [3.593, 0.827, 5.644], [8.598, 2.65, 9.873], [6.531, 2.513, 16.067], [9.151, 9.687, 13.384], [1.544, 5.079, 7.598], [6.196, 0.616, 5.73], [9.164, 9.706, 18.092], [5.448, 6.292, 18.004], [9.935, 7.266, 10.328], [0.556, 6.672, 5.872], [9.117, 1.052, 9.733], [0.746, 6.224, 12.521], [10.387, 0.167, 5.997], [2.803, 8.039, 6.376], [2.924, 4.26, 7.368], [6.267, 1.755, 11.783], [10.269, 0.291, 7.608], [5.049, 2.811, 21.291], [8.462, 1.074, 21.727], [6.076, 4.533, 22.759], [4.079, 6.548, 13.665], [1.801, 6.279, 23.736], [4.982, 6.276, 21.283], [2.457, 9.908, 18.275], [1.309, 6.484, 20.065], [6.537, 2.603, 18.176], [2.32, 0.836, 16.9], [2.136, 2.518, 17.937], [8.499, 7.913, 21.768], [9.486, 1.03, 23.514], [0.302, 0.997, 19.954], [9.026, 9.588, 15.06], [6.074, 1.032, 22.766], [8.272, 2.78, 23.86], [3.131, 8.031, 23.697], [6.964, 6.285, 22.141], [10.484, 8.039, 16.698], [10.238, 3.351, 18.599], [1.801, 9.776, 23.74], [4.019, 7.992, 21.83], [6.965, 2.781, 22.141], [1.554, 2.878, 19.803], [8.27, 6.275, 23.856], [7.607, 6.183, 20.194], [8.503, 1.71, 17.67], [9.918, 6.301, 19.092], [5.782, 7.921, 15.585], [9.488, 4.531, 23.501], [7.786, 9.656, 20.256], [9.022, 4.647, 19.837], [3.127, 1.028, 23.687], [0.05, 2.772, 22.798], [4.888, 3.546, 18.121], [6.964, 9.782, 22.144], [8.471, 4.457, 21.798], [2.502, 6.242, 21.873], [8.27, 9.776, 23.867], [0.049, 6.278, 22.8], [0.048, 9.776, 22.809], [6.074, 8.032, 22.768], [0.761, 4.526, 24.574], [4.03, 4.531, 21.831], [4.076, 1.102, 21.913], [3.815, 5.162, 18.096], [8.726, 7.91, 19.587], [4.603, 10.327, 18.923], [5.3, 8.515, 18.768], [9.486, 8.031, 23.51], [0.215, 2.214, 12.45], [3.129, 4.532, 23.686], [2.815, 8.072, 20.19], [3.221, 0.987, 20.044], [2.542, 9.882, 21.913], [0.245, 8.355, 20.163], [4.461, 0.702, 17.155], [1.576, 6.951, 16.265], [5.003, 9.811, 21.193], [0.761, 1.031, 24.583], [8.716, 0.79, 19.566], [2.027, 6.299, 18.237], [3.254, 5.356, 16.187], [0.51, 4.548, 20.555], [1.8, 2.778, 23.734], [0.76, 8.025, 24.581], [6.32, 0.878, 19.093], [1.607, 9.827, 20.084], [3.043, 4.503, 19.91], [7.714, 2.85, 19.984], [2.518, 2.756, 21.823], [5.742, 4.672, 15.197], [9.513, 0.676, 12.847], [8.05, 4.252, 17.738], [4.527, 2.703, 14.904], [4.818, 2.564, 11.687], [7.227, 6.057, 16.119], [3.404, 8.058, 16.394], [3.352, 4.682, 14.247], [3.107, 0.338, 15.039], [5.649, 3.339, 15.406], [6.047, 7.501, 18.314], [7.383, 7.628, 18.034], [4.57, 7.93, 15.939], [5.444, 0.698, 14.981], [0.489, 0.206, 16.47], [9.729, 3.304, 15.859], [9.487, 5.678, 11.641], [2.558, 0.876, 13.914], [1.418, 1.582, 13.966], [5.124, 8.701, 12.558]]}, "structure_after_r2SCAN": {"cell_angstrom": [10.5, 10.5, 30.0], "elements": "O O Si O Si Si Si O O O O Si O O O O O O O Si O Si O Si O Si Si O O Si O Si O O O O O Si O O Si O Si Si O O Si O O O O Si Si O O O Si O Si O O O O O O O O Si O Si Si O O O O O Hf O O Hf Hf Hf O O Hf O O O O O Hf O O Hf Hf Hf Hf O O O O O Hf O Hf O O O Hf O O O O O O O Hf Hf Hf Hf Hf O Hf Hf O O O O O O Hf O O Hf O O O Hf O O Hf O O O O O O O O Bi O Bi O B B O B Bi O O Bi B O O", "tags": "10101110010010010110101010010010010000111011101000000100111001110110001011212111111121122221121212111121122121122222111111212111111121111221111111111111111111111111", "positions_angstrom": [[10.217, 3.871, 13.332], [4.858, 1.587, 7.886], [5.157, 7.087, 9.721], [4.294, 5.002, 6.964], [9.715, 9.579, 16.459], [3.34, 1.791, 11.555], [8.977, 3.025, 17.19], [9.667, 4.363, 6.368], [8.791, 8.791, 8.512], [3.435, 1.066, 10.12], [9.619, 6.216, 8.032], [8.195, 3.984, 6.989], [8.492, 5.486, 14.38], [8.882, 0.385, 5.417], [7.023, 5.058, 6.633], [9.751, 3.333, 10.783], [2.601, 3.229, 6.153], [1.986, 2.648, 11.616], [7.229, 2.609, 10.78], [2.325, 1.642, 6.253], [1.494, 7.84, 14.382], [7.65, 1.052, 6.263], [2.419, 8.17, 12.003], [9.894, 7.629, 8.768], [4.416, 6.593, 11.073], [5.708, 5.776, 7.221], [1.197, 8.036, 6.492], [10.248, 8.738, 12.717], [0.794, 8.129, 8.09], [0.125, 5.529, 6.938], [3.295, 0.662, 12.729], [8.999, 10.402, 8.518], [2.305, 1.253, 7.856], [0.43, 5.398, 15.435], [0.942, 1.291, 5.511], [7.701, 0.554, 7.815], [5.988, 5.991, 8.809], [3.509, 1.893, 8.763], [6.127, 0.242, 11.048], [6.237, 8.22, 10.264], [9.774, 4.559, 14.742], [0.524, 9.231, 5.64], [6.319, 9.225, 11.581], [3.909, 7.568, 12.299], [6.536, 1.538, 13.282], [8.339, 3.732, 8.586], [1.062, 7.786, 12.861], [3.242, 3.494, 8.773], [4.696, 9.592, 7.329], [5.389, 7.23, 6.559], [7.774, 2.646, 6.21], [4.857, 0.524, 6.628], [4.173, 8.086, 7.237], [7.666, 9.153, 12.528], [3.883, 7.493, 8.731], [3.593, 0.827, 5.644], [8.579, 2.643, 9.865], [6.327, 2.478, 15.884], [9.057, 9.707, 13.292], [1.544, 5.079, 7.598], [6.196, 0.616, 5.73], [8.926, 9.665, 17.943], [5.2, 6.218, 17.755], [9.918, 7.257, 10.322], [0.556, 6.672, 5.872], [9.108, 1.05, 9.731], [0.694, 6.232, 12.476], [10.387, 0.167, 5.997], [2.803, 8.039, 6.376], [2.924, 4.26, 7.368], [6.221, 1.737, 11.731], [10.269, 0.291, 7.608], [4.788, 2.739, 21.11], [8.201, 1.003, 21.545], [5.817, 4.461, 22.57], [3.932, 6.656, 13.624], [1.542, 6.207, 23.547], [4.729, 6.202, 21.1], [2.302, 9.855, 18.048], [1.078, 6.404, 19.88], [6.259, 2.448, 17.993], [2.171, 0.839, 16.746], [1.975, 2.528, 17.776], [8.255, 7.82, 21.579], [9.227, 0.958, 23.325], [0.09, 0.927, 19.791], [8.916, 9.608, 14.954], [5.816, 0.96, 22.578], [8.013, 2.708, 23.672], [2.872, 7.959, 23.508], [6.705, 6.213, 21.952], [10.391, 8.114, 16.617], [9.992, 3.237, 18.425], [1.542, 9.704, 23.551], [3.767, 7.917, 21.65], [6.706, 2.709, 21.952], [1.295, 2.812, 19.627], [8.011, 6.203, 23.667], [7.35, 6.119, 19.994], [8.235, 1.617, 17.49], [9.688, 6.219, 18.92], [5.712, 7.757, 15.335], [9.229, 4.459, 23.312], [7.58, 9.56, 20.096], [8.761, 4.572, 19.65], [2.868, 0.956, 23.498], [-0.209, 2.7, 22.609], [4.704, 3.524, 17.955], [6.706, 9.71, 21.955], [8.208, 4.392, 21.61], [2.252, 6.192, 21.686], [8.011, 9.704, 23.678], [-0.21, 6.206, 22.611], [-0.21, 9.704, 22.62], [5.815, 7.96, 22.579], [0.502, 4.454, 24.385], [3.776, 4.46, 21.645], [3.821, 1.03, 21.734], [3.558, 5.073, 17.889], [8.515, 7.838, 19.394], [4.417, 10.202, 18.785], [5.198, 8.42, 18.616], [9.228, 7.959, 23.321], [0.174, 2.209, 12.424], [2.87, 4.46, 23.497], [2.611, 8.026, 19.979], [3.006, 0.877, 19.855], [2.284, 9.809, 21.724], [0.029, 8.282, 19.968], [4.377, 0.735, 17.068], [1.411, 6.968, 16.128], [4.763, 9.73, 21.004], [0.502, 0.959, 24.394], [8.463, 0.72, 19.41], [1.829, 6.268, 18.066], [2.991, 5.225, 15.968], [0.259, 4.469, 20.377], [1.541, 2.706, 23.545], [0.501, 7.953, 24.392], [6.122, 0.766, 19.024], [1.398, 9.758, 19.866], [2.793, 4.46, 19.727], [7.443, 2.779, 19.81], [2.266, 2.678, 21.632], [5.45, 4.529, 14.863], [9.431, 0.696, 12.764], [7.798, 4.15, 17.6], [4.294, 2.505, 14.748], [4.774, 2.557, 11.657], [6.995, 5.914, 15.968], [3.366, 7.914, 16.211], [3.344, 4.677, 14.01], [2.98, 0.141, 14.955], [5.402, 3.197, 15.181], [5.864, 7.382, 18.103], [7.206, 7.471, 17.777], [4.476, 7.758, 15.64], [5.308, 0.566, 14.873], [0.29, 0.291, 16.426], [9.446, 3.268, 15.694], [9.444, 5.638, 11.607], [2.483, 0.761, 13.848], [1.357, 1.492, 13.918], [5.019, 8.768, 12.473]]}, "run_times": ["melt and quench of 2 cells with the learned potential PET-MAD, 64 runs (164 atoms): 2,165 to 8,249 s each on 4 vCPUs (AMD EPYC, Intel Xeon).", "r²SCAN relaxation, 128 runs (164 atoms): 113 to 926 s each on 16 vCPUs (AMD EPYC, Intel Xeon).", "HSE06 single point, 4 runs (164 atoms): 850 to 1,168 s each on 16 vCPUs (Intel Xeon)."]}